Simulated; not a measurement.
{"step": "HCOOH* → CHOH* + O*", "covered_by": "Me-amd*, 5 in the cell, or 3.1 a nm²", "abbreviations": {"Me-amd": "N,N'-dimethylacetamidinate, C4H9N2"}, "face": "Ru(0001)", "about": "Part of a network of reactions for the thermal atomic layer deposition of Ru on itself. The slab was cut from the crystal at rev-vdW-DF2's lattice (a = 2.711, c = 4.276 Å), and is 6.4 Å thick, with its lowest 50% of atoms held. In rev-vdW-DF2's tests of this slab with Cl, CO and an adatom, a finer k-mesh than the energies' moved an energy of adsorption by up to 0.01 eV (0.5%), a wider cell (where the site was the same) by 0.01 eV (0.6%), and more held layers by 0.07 eV (3.3%), where the percentages are of those energies' mean size.", "method": "Plane-wave PAW DFT in our DFT code. rev-vdW-DF2 made the structures and vibrations, from starts that learned potentials proposed, and r²SCAN+rVV10, optB88-vdW and RPBE are single points on those structures. optB88-vdW is close kin to rev-vdW-DF2, so their agreement shows little. RPBE has no dispersion, so it binds large fragments too weakly, to the slab and to each other. A star marks what is adsorbed. Energies are electronic, with no zero-point energy unless they say so. PET-MAD ran with D3 dispersion. The slab is Ru100, with its lowest 50 atoms held, in a cell of 1.59 nm² by 25 Å, with a dipole correction. Its k-mesh is 2×2 shifted for structures and 3×3 shifted for energies, which are extrapolated from a Gaussian smearing of 0.2 eV. Each energy had a search for lower electronic states. rev-vdW-DF2's also tested for a magnet, and the other methods have spin only where it found one. In a bond or a structure the slab's atoms are marked (s) and the layer's (l), and z is from the slab's highest atom under the layer alone. Atoms count as bonded within 1.22 times the sum of their covalent radii plus 0.1 Å, and hollows of different stacking aren't told apart. Wavenumbers are with the slab held still, so by the reduced mass the stretch of a bond to one of its atoms is too low, by up to about half where that atom is much the lighter. The layer is held still too, so the stretch of a heavy atom's bond to one of its light atoms can be several times too low. The layer's copies are spectators, and whatever the equation names is added to them. Every structure has that same count, which stay whole on the slab but are arranged anew, and its energy is taken against the layer alone, as its own search arranged it, which needn't be the lowest way. What is added can squeeze the spectators into the rest of a small cell, which can cost more than on a wide face at this coverage. Only a metal atom that is added, bare or in a complex, may bond to spectators, and not if one of its ligands is their like. Any other bond to one counts as another species, and so as another step. Whether such a layer would form, or last at a process's temperature, isn't tested here. Each reactant and product is at its lowest found, in a cell of its own with the whole layer.", "the_layer_alone_in_rev-vdW-DF2": {"copies_by_their_bonds": {"N to 1 Ru (×2)": 3, "N to 1 Ru; N to 2 Ru": 2}}, "search": "The learned potential PET-MAD began 18 scans and 40 guesses with the bonds half made, tried tops in 64 further arrangements of the spectators, and refined the lowest. DFT tried 3 of its lowest paths, and a lower one may exist. Moves between sites, of the spectators too, are taken to be faster than the step.", "known_errors": ["Against 15 barriers of small molecules on Ru, Rh, Ir and NiAl, derived from measurements (three are those of functionals that match molecular beams, one of them RPBE), the mean absolute error was 0.41 eV (46% of the mean size) in rev-vdW-DF2, 0.50 (55%) in r²SCAN+rVV10, 0.35 (39%) in optB88-vdW and 0.16 (18%) in RPBE. On average rev-vdW-DF2 put the 7 from the gas 0.56 eV (77%) too low, the 5 splittings on the surface 0.29 eV (31%) too low and the 3 recombinations 0.28 eV (22%) too high. In rev-vdW-DF2, 29 differences between them of over 0.2 eV (0.87 on average) were 58% off, and 86% had the right sign. So rev-vdW-DF2 missed our pass mark (0.2 eV and 25%, with differences under 50% off and 85% right in sign). RPBE met it. Trends between faces are barely tested. No measured case had a halogen, a precursor or a large ligand, or was on Mo or a silicide.", "That check is of clean faces. Among spectators only two values were checked, water's binding among O on Ru and CO's barrier to burning among O on Rh (with 0.44 of a layer, against the measured 0.5), and the mean absolute error was 0.18 eV (20% of the mean size) in rev-vdW-DF2, 0.33 (37%) in r²SCAN+rVV10, 0.18 (21%) in optB88-vdW and 0.27 (30%) in RPBE. These are too few for a pass.", "A lower arrangement may exist. A fragment that is no step's reactant has seldom had such a start.", "Of 161 random states and tops on covered faces, a search twice as long from another seed found one lower by over 0.1 eV for 29 (18%), by 1.12 eV at most, and only a higher one for 25. It found one for 1 of the 2 that had none.", "In 14 random cases with no spin in the narrower cells, VASP's r²SCAN+rVV10 gave the saddles' heights over their two ends within 0.008 eV of this program's on average (1.0% of their mean size), and 0.04 eV at worst."], "outcome": "The top is a saddle that was converged on DFT's forces, with a negative curvature along its mode. DFT relaxations from its two sides gave the structures before and after it. Those could stop at 0.05 eV/Å, so either may be a shelf and no true minimum.", "top_above_the_reactants_eV": {"covered": {"rev-vdW-DF2": 0.83, "r²SCAN+rVV10": 0.8, "optB88-vdW": 0.85, "RPBE": 1.34, "range": "0.54 eV, 57% of their mean size (0.05 eV without RPBE)"}, "clean": {"rev-vdW-DF2": 0.59, "r²SCAN+rVV10": 0.55, "optB88-vdW": 0.63, "RPBE": 0.9}}, "top_above_the_free_molecule_eV": {"covered": {"rev-vdW-DF2": 0.36, "r²SCAN+rVV10": 0.22, "optB88-vdW": 0.28, "RPBE": 1.86, "range": "1.64 eV, 241% of their mean size (0.14 eV without RPBE)", "signs": "agree"}, "clean": {"rev-vdW-DF2": -0.25, "r²SCAN+rVV10": -0.47, "optB88-vdW": -0.23, "RPBE": 0.72}}, "top_above_the_products_eV": {"covered": {"rev-vdW-DF2": 1.47, "r²SCAN+rVV10": 1.67, "optB88-vdW": 1.38, "RPBE": 1.19, "range": "0.48 eV, 34% of their mean size (0.29 eV without RPBE)"}, "clean": {"rev-vdW-DF2": 1.2, "r²SCAN+rVV10": 1.31, "optB88-vdW": 1.19, "RPBE": 1.06}}, "reaction_energy_eV": {"covered": {"rev-vdW-DF2": -0.65, "r²SCAN+rVV10": -0.87, "optB88-vdW": -0.52, "RPBE": 0.15, "range": "1.02 eV, 186% of their mean size (0.35 eV without RPBE)", "signs": "differ, but only by RPBE's"}, "clean": {"rev-vdW-DF2": -0.61, "r²SCAN+rVV10": -0.76, "optB88-vdW": -0.56, "RPBE": -0.15}}, "rise_of_the_top_from_the_clean_face_eV": {"rev-vdW-DF2": 0.62, "r²SCAN+rVV10": 0.68, "optB88-vdW": 0.51, "RPBE": 1.15, "range": "0.64 eV, 86% of their mean size (0.17 eV without RPBE)", "signs": "agree"}, "rates": {"about": "By transition-state theory, at kT/h over the highest in free energy of the top and the two sides, with no tunnelling, diffusion or count of equivalent paths. Where two fragments meet, a constant is per site, and is to be multiplied by both coverages. The adsorbate's atoms vibrate harmonically on a rigid slab, with imaginary modes and those under 50 cm⁻¹ raised to that, which understates the entropy of what is loosely bound. They leave out the layer's own vibrations and the entropy of its arrangements.", "°C": [200, 300, 400], "forward": {"rev-vdW-DF2_zero_point_change_to_the_top_eV": -0.05, "rev-vdW-DF2_prefactor_over_the_top_at_300_°C_per_s": "3.8e+11", "log10_rate_constant_per_s": {"rev-vdW-DF2": [3.3, 4.7, 5.8], "r²SCAN+rVV10": [3.5, 4.9, 6.0], "optB88-vdW": [3.0, 4.5, 5.6], "RPBE": [-2.2, 0.2, 1.9], "range": [5.7, 4.7, 4.1], "range_without_RPBE": [0.5, 0.4, 0.4]}}, "backward": {"rev-vdW-DF2_zero_point_change_to_the_top_eV": -0.01, "rev-vdW-DF2_prefactor_over_the_top_at_300_°C_per_s": "3.2e+13", "log10_rate_constant_per_s": {"rev-vdW-DF2": [-2.1, 0.7, 2.6], "r²SCAN+rVV10": [-4.3, -1.1, 1.1], "optB88-vdW": [-1.1, 1.5, 3.4], "RPBE": [0.9, 3.1, 4.7], "range": [5.2, 4.2, 3.6], "range_without_RPBE": [3.2, 2.6, 2.3]}}, "from_the_gas": {"about": "Of an ideal gas that is trapped at every collision, and then either leaves or takes this step, on 15 sites a nm². It assumes a free way to where the path begins, which may be a ready hole in the layer, so the real chance may be orders of magnitude lower.", "collisions_per_site_and_s_at_10_Pa": [12000.0, 11000.0, 10000.0], "log10_chance_per_collision_if_the_way_in_is_free": {"rev-vdW-DF2": [-8.4, -7.7, -7.2], "r²SCAN+rVV10": [-6.9, -6.4, -6.1], "optB88-vdW": [-7.5, -7.0, -6.6], "RPBE": [-24.4, -20.9, -18.4], "range": [17.5, 14.5, 12.3], "range_without_RPBE": [1.5, 1.3, 1.1]}}}, "in_rev-vdW-DF2": {"apart": {"HCOOH*": "no bond to the slab", "CHOH*": "C to 2 Ru; O to 1 Ru", "O*": "O to 3 Ru"}, "along_the_path": {"before": {"eV_against_the_top_on_the_structures_mesh": -0.56, "parting_O1–C2_Å": 1.42, "bonded": "O to 2 Ru; C to 1 Ru"}, "top": {"eV_against_the_top_on_the_structures_mesh": 0.0, "parting_O1–C2_Å": 1.95, "bonded": "O to 2 Ru; C to 1 Ru"}, "after": {"eV_against_the_top_on_the_structures_mesh": -0.83, "parting_O1–C2_Å": 3.14, "bonded": "O to 3 Ru; C to 1 Ru"}}, "at_the_top": {"bonds_to_the_slab_Å": {"O1–Ru(s)": [2.07, 2.07], "C2–Ru(s)": [2.05]}, "own_bonds_Å": {"C2–H3": 1.1, "C2–O4": 1.35, "O4–H5": 1.0}, "bader_charge_e": -0.9, "bader_charges_e": {"O1": -0.86, "C2": 0.51, "H3": 0.03, "O4": -1.1, "H5": 0.52}, "work_function_eV": {"the_layer_alone": 2.63, "with_it": 2.88}, "wavenumbers_cm-1": "434i 127 154 258 275 364 464 494 606 937 1104 1157 1356 2997 3112", "to_the_nearest_spectators_Å": ["H3–H(l) 2.17", "O4–H(l) 2.40", "O4–H(l) 2.53"], "structure_Å": "O1 0.00 0.00 1.46; C2 1.64 0.95 1.91; H3 1.98 0.11 2.53; O4 1.22 1.93 2.75; H5 0.97 2.70 2.17; Ru(s) 0.94 -0.98 -0.10; Ru(s) -0.37 1.32 -0.09; Ru(s) 2.29 1.29 0.00; H(l) 2.76 -1.65 3.54; H(l) -1.17 1.88 3.00; H(l) 3.69 2.04 3.27"}}, "notes": ["HCOOH* is bound differently on the clean face (O to 1 Ru), so the two faces' values are of unlike states.", "Some of the clean face's values are from a cell of another width.", "In RPBE the reactant lies above the free molecule at this structure, so barriers and rates from that state mean little there."], "doubts": ["Some of these results are doubtful; see the notes after them."], "notes_on_the_results": {"doubts": ["In rev-vdW-DF2 2 of 4 starts of CHOH* didn't stay as they were. The lowest of those became COH* + H*, 0.78 eV below the given state, which may be short-lived.", "In rev-vdW-DF2 1 of 4 starts of CHOH* on the clean face didn't stay as they were. The lowest of those became COH* + H*, 0.90 eV below the given state, which may be short-lived."]}, "run_times": ["a search for a fragment's layers with the learned potential PET-MAD (220 atoms): 5,787 s on 16 vCPUs (AMD EPYC).", "anneals by molecular dynamics, and relaxations with a learned potential, and not DFT (175 atoms): 136 s on one shared H100.", "relaxations with a learned potential, and not DFT (175 atoms): 3 s on one shared H100.", "rev-vdW-DF2 relaxation of a slab in our DFT code, 4 runs (175 atoms): 212 to 501 s each on 16 vCPUs (AMD EPYC).", "rev-vdW-DF2 single point on a slab in our DFT code, with a search for lower electronic states, 3 runs (175 to 180 atoms): 58 to 1,663 s each on 16 vCPUs (AMD EPYC, Intel Xeon).", "a search for a fragment's poses with the learned potential PET-MAD (105 atoms): 618 s on 16 vCPUs (AMD EPYC).", "a search for a step's saddles with the learned potential PET-MAD, 2 runs (105 to 180 atoms): 1,487 to 4,454 s each on 16 vCPUs (AMD EPYC, Intel Xeon).", "a search for a fragment's poses among spectators with the learned potential PET-MAD (180 atoms): 1,009 s on 16 vCPUs (Intel Xeon).", "rev-vdW-DF2 search for a saddle and its ends in our DFT code, with the learned potential PET-MAD choosing the steps (180 atoms): 1,960 s on 16 vCPUs (AMD EPYC).", "r²SCAN+rVV10 single point on a slab in our DFT code, with a search for lower electronic states, 2 runs (175 to 180 atoms): 311 to 574 s each on 16 vCPUs (AMD EPYC, Intel Xeon).", "optB88-vdW single point on a slab in our DFT code, with a search for lower electronic states, 2 runs (175 to 180 atoms): 117 to 200 s each on 16 vCPUs (AMD EPYC, Intel Xeon).", "RPBE single point on a slab in our DFT code, with a search for lower electronic states, 2 runs (175 to 180 atoms): 86 to 138 s each on 16 vCPUs (AMD EPYC, Intel Xeon).", "rev-vdW-DF2 force constants of an adsorbate by finite differences in our DFT code (180 atoms): 1,377 s on 16 vCPUs (AMD EPYC)."]}